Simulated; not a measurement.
{"formula": "CsCaCl3", "space_group": "Pm-3m", "property": "relaxed structure and ground state", "method": {"name": "B3LYP", "program": "dft", "in_general": "The crystal is relaxed with density functional theory in a plane-wave PAW code, using B3LYP, a hybrid functional that was fitted to molecules, with a fifth of exact exchange, with spin. DFT starts from a learned potential's guess (PET-MAD or PET-OMat) where that lies near the starting structure, and from the starting structure too where the guess goes far. A few collinear magnetic orders are tried wherever a moment survives, and the relaxation keeps the starting symmetry unless such an order lowers it. All this is at 0 K, for perfectly ordered crystals, without zero-point energy, spin–orbit coupling, a Hubbard U or long-range dispersion forces. Here r²SCAN relaxes each crystal first and searches its magnetic orders. B3LYP then relaxes it again on a coarser k-mesh, and its energy is corrected to the usual mesh by the change that r²SCAN shows between the two. In HSE06, where we tested it, that leaves an error of about 2 meV per atom in an insulator, and up to 20 in a metal. Where both functionals give a crystal no moments and a gap of over 0.15 eV, and r²SCAN shows that the coarser mesh displaces its structure, that is corrected in the same way."}, "values": {"volume_Å3_per_atom": 33.32, "density_g_per_cm3": 2.78, "formation_energy_eV_per_atom": -2.54, "band_gap_eV": 6.89, "least_direct_gap_eV": 7.1, "magnetic_order": "none"}, "structure": {"cell": {"a": 5.502}, "sites": [["Cs", "1a", 0, 0, 0], ["Ca", "1b", 0.5, 0.5, 0.5], ["Cl", "3c", 0, 0.5, 0.5]], "relaxed_in": "B3LYP", "starting_structure": "the ideal cubic perovskite, at the Materials Project's calculated volume", "before_relaxation": {"space_group": "Pm-3m", "cell": {"a": 5.418}, "sites": [["Cs", "1a", 0, 0, 0], ["Ca", "1b", 0.5, 0.5, 0.5], ["Cl", "3c", 0, 0.5, 0.5]]}}, "notes_on_the_results": {"notes": ["Relaxed CsCaCl₃: space group Pm-3m, 5 atoms in the primitive cell, 33.32 Å³ per atom, 2.78 g/cm³", "Neighbours: Cs has 12 Cl at 3.89 Å [CsCl₁₂ cuboctahedron]. Ca has 6 Cl at 2.75 Å [CaCl₆ octahedron]. Cl has 2 Ca at 2.75 Å (180° apart) and 4 Cs at 3.89 Å.", "Formation energy: −2.540 eV per atom, from bcc Cs (space group Im-3m), fcc Ca (space group Fm-3m) and Cl₂ molecules.", "Magnetism: no moments.", "r²SCAN had relaxed the crystal to 31.62 Å³ per atom.", "Band gap (B3LYP): 6.89 eV, indirect, from R to Γ. The least direct gap is 7.10 eV, at Γ. On this structure r²SCAN's gap is 5.99 eV, and its least direct gap is 6.22 eV."]}, "run_times": {"this_calculation": ["The learned potential PET-MAD, first guess at the structure, which DFT may not use (5 atoms): 10 s on 4 vCPUs (AMD EPYC).", "r²SCAN single point, 4 runs (5 atoms): from 4 s (3×3×3 k-mesh) to 9 s (256 k-points) on 4 vCPUs (AMD EPYC), summing to 26 s.", "r²SCAN relaxation (5 atoms, 54 k-points, 3 steps): 9 s on 4 vCPUs (AMD EPYC).", "B3LYP relaxation (5 atoms, 3×3×3 k-mesh, 4 steps): 13 s on 16 vCPUs (AMD EPYC).", "r²SCAN single point with band energies, 2 runs (5 atoms, 54 k-points): 4 s (bands at 10 k-points) and 14 s (bands at 36 k-points) on 4 vCPUs.", "B3LYP single point (5 atoms, 32 k-points): 4 s on 16 vCPUs (AMD EPYC).", "Together these used 8.7 vCPU-minutes."]}}